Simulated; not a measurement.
{"formula": "Sr2CoTeO6", "space_group": "P2_1/c", "property": "effective masses", "method": {"name": "r²SCAN+U without spin–orbit coupling or phonons, as the bare bands' conductivity masses, averaged over each edge's carriers at 300 K", "program": "The DFT code and BoltzTraP2 26.3.1", "known_error": "We have no test on magnets, whose masses depend strongly on the functional and the U."}, "notes": ["A carrier's mass is the harmonic mean over directions.", "The distance to the next band is the least at one k-point, among the states within 0.1 eV of the edge.", "The masses are averaged over magnetic domains.", "The moments are held in their order, which a real crystal may have lost at 300 K. Another order, even of nearly the same energy, can halve or double a heavy mass.", "These masses can depend strongly on the U, and with the same U two codes differed by a quarter in one of our tests. Real carriers in such a crystal may hop as small polarons, which are left out.", "The remaining notes are on the crystal's structure and ground state.", "In our tests on oxides, the gap in r²SCAN with a U missed measured ones by 0.5 eV on average, and was about as often too wide as too narrow.", "r²SCAN+U can choose the wrong magnetic order, or give one to a crystal that really has none."], "values": {"electron_mass_mₑ": 0.44, "electron_masses_by_direction_mₑ": {"along b": 0.4, "at 27° from the normal to the bc plane": 0.45, "at 27° from c": 0.46}, "electron_density_of_states_mass_mₑ": 0.43, "effective_density_of_conduction_states_at_300_K_per_cm3": 7.1e+18, "distance_to_the_next_conduction_band_of_its_spin_eV": 0.71, "hole_mass_mₑ": 2.9, "hole_masses_by_direction_mₑ": {"at 8° from the normal to the bc plane": 2.6, "along b": 2.9, "at 8° from c": 3.3}, "hole_density_of_states_mass_mₑ": 2.7, "effective_density_of_valence_states_at_300_K_per_cm3": 1.1e+20, "distance_to_the_next_valence_band_of_its_spin_eV": 0.04}, "structure": {"cell": {"a": 5.655, "b": 5.623, "c": 9.742, "beta": 125.37}, "sites": [["Sr", "4e", 0.2533, 0.0152, 0.7503], ["Co", "2a", 0, 0, 0], ["Te", "2d", 0.5, 0, 0.5], ["O", "4e", 0.2046, 0.0064, 0.2609], ["O", "4e", 0.2689, 0.7173, 0.0293], ["O", "4e", 0.3145, 0.2373, 0.0295]], "relaxed_in": "r²SCAN+U (U = 2.3 eV on Co)", "starting_structure": "a calculated one from the Materials Project"}, "ground_state": {"method": "r²SCAN+U", "program": "dft", "energy_above_hull_meV_per_atom": 0, "magnetic_order": "antiferromagnetic"}, "notes_on_the_results": {"notes": ["The magnetic cell is twice as large as the crystal's primitive cell. That folds the bands, so the next band can be the same one, brought from another wavevector."]}, "run_times": {"this_property": ["r²SCAN+U single point with band energies, 8 runs (40 atoms, 96 k-points, spin-polarised): from 2.5 min (bands at 56 k-points) to 5.9 min (bands at 282 k-points) on 16 vCPUs (AMD EPYC), summing to 33 min.", "BoltzTraP2, band interpolation and Boltzmann transport (40 atoms, 12 bands, 685 irreducible k-points): 35 s on 4 vCPUs (AMD EPYC).", "Together these used 8.9 vCPU-hours."]}}